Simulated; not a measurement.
{"material": "HfN on β-Ga₂O₃(010)", "family": "contacts to zinc oxide and gallium oxide", "design": {"semiconductor": "beta-Ga2O3", "face": "(010)", "contact": "HfN"}, "name": "HfN on β-Ga₂O₃(010)", "semiconductor": "beta-Ga2O3", "semiconductor_face": "(010)", "contact": "HfN", "contact_structure": "rock salt", "contact_space_group": "Fm-3m", "spin": "none, so any magnetic order is left out", "terminating_element": null, "segregated_element": null, "method": "Periodic cells of alternating semiconductor and contact, each with two interfaces and its own orientation of the contact, which takes the strain. The learned potential PET-MAD chose each cell's endings and arrangement. The DFT code then relaxed all but the semiconductor's middle in r²SCAN (PAW, 480 eV). A barrier joins r²SCAN's Fermi level to the bulk's HSE06 band edges through the electrostatic potential in that middle. It and the interface energy are means of the cell's two interfaces. The interface energy is against the bulk semiconductor and the strained contact, whose strain energy is the learned potential's, at the chemical potentials given, which are in the middle of any range that is left free, and against the pure element for any added atoms. That with no reservoir has each cell at the potentials that favour it least, of those that the two crystals allow. A relaxation has settled once its forces are under 0.12 eV/Å and the next step promises under 0.03 eV, or once they are under 0.35 eV/Å and two steps have gained under 0.03 eV.", "check_against_measurements": {"summary": "This method failed its comparison with measurements on such contacts. Against published electron barriers of 28 contacts on ZnO and β-Ga₂O₃, it was 0.57 eV off (root mean square), and 0.28 eV too low on average. The difference between two contacts was 0.75 eV off, which is worse than the 0.25 eV of predicting none, as it makes barriers vary with the metal far more than measured ones do. Compounds and interface energies are unchecked. That comparison came before the search was made to favour stoichiometric faces, and a rerun of most of its cases was still worse than predicting none. The calculated gaps of ZnO and β-Ga₂O₃ are only 2.50 and 4.19 eV, against a measured 3.35 (as quoted in Allen's thesis, University of Canterbury, 2008) and 4.88 (as quoted by Mock et al., Physical Review B 96, 245205, 2017), so hole barriers are probably too low. So these values are this method's, and aren't known to be a real contact's.", "properties": {}}, "notes": ["every interface is clean and at 0 K; the search lets the outer 3 to 4 Å of each crystal mix, which for a reactive metal can take up most or all of the contact, as that may be only 11 Å thick", "the search is short and can miss the lowest arrangement, and the barriers have no image lowering or band bending", "the k-mesh is shifted to leave out the zone's centre, so states at a band's very edge aren't sampled; a negative barrier means that the Fermi level lies in the band, and its size is rough", "in choosing the cells, any more or less O than a stoichiometric face has was priced at whichever end of the semiconductor's range of chemical potentials favours it least"], "caution": "Some of these results are doubtful; see the notes after them.", "electron_barrier_eV": 0.12, "hole_barrier_eV": 4.07, "hse06_band_gap_eV": 4.19, "interface_energy_J_per_m2": 0.2, "interface_energy_with_no_reservoir_J_per_m2": 1.13, "values_are": "means over the cells", "cells_without_a_result": 0, "barrier_standard_error_eV": 0.16, "barrier_standard_error_is": "from the 0.27 eV by which such a contact's cells usually scatter", "chemical_potentials_against_the_elements_eV": {"Ga": -2.61, "O": -1.74, "Hf": -1.88, "N": -1.88}, "cells": [{"contact_face": "(311)", "contact_strains_percent": [6.6, -4.5], "area_angstrom2": 69.1, "formula": "Ga59Hf36N35O91", "electron_barrier_eV": -0.01, "hole_barrier_eV": 4.2, "interface_energy_J_per_m2": 0.32, "k_mesh": [6, 2, 1], "largest_force_eV_per_angstrom": 0.179, "relaxation_settled": true, "thickest_mixed_layer_angstrom": 2.0, "contact_atoms": 71, "contact_atoms_over_3.6_angstrom_from_the_semiconductors": 38, "structure_from_the_learned_potential": {"lattice_angstrom": [[5.808, 0.0, 0.0], [2.884, 11.902, 0.0], [-2.323, -2.345, 36.386]], "species": ["Hf", "Hf", "Hf", "Hf", "N", "N", "N", "N", "Hf", "Hf", "Hf", "Hf", "N", "N", "N", "N", "Hf", "Hf", "O", "O", "Hf", "O", "Ga", "Ga", "O", "O", "O", "Ga", "O", "Ga", "O", "Ga", "Ga", "O", "O", "O", "O", "O", "Ga", "Ga", "O", "O", "Ga", "O", "O", "O", "Ga", "O", "Ga", "Ga", "Ga", "Ga", "Ga", "Ga", "O", "O", "O", "O", "O", "O", "Ga", "Ga", "Ga", "Ga", "O", "O", "O", "O", "O", "O", "Ga", "Ga", "Ga", "Ga", "O", "O", "O", "O", "O", "O", "Ga", "Ga", "Ga", "Ga", "O", "O", "O", "O", "O", "O", "Ga", "Ga", "Ga", "Ga", "O", "O", "O", "O", "O", "O", "Ga", "Ga", "Ga", "Ga", "O", "O", "O", "O", "O", "O", "Ga", "Ga", "Ga", "Ga", "O", "O", "O", "O", "O", "O", "Ga", "Ga", "Ga", "Ga", "O", "O", "O", "O", "O", "O", "Ga", "Ga", "Ga", "Ga", "O", "O", "O", "O", "O", "O", "Ga", "Ga", "O", "Ga", "O", "O", "Ga", "O", "O", "O", "O", "O", "Ga", "Ga", "O", "Ga", "O", "Ga", "O", "O", "O", "O", "Ga", "O", "Hf", "Ga", "Ga", "O", "O", "Hf", "Hf", "N", "N", "N", "O", "Hf", "Hf", "N", "N", "N", "N", "Hf", "Hf", "Hf", "Hf", "N", "N", "N", "N", "Hf", "Hf", "Hf", "Hf", "N", "N", "N", "N", "Hf", "Hf", "Hf", "Hf", "N", "N", "N", "N", "Hf", "Hf", "Hf", "Hf", "N", "N", "N", "N", "Hf", "Hf", "Hf", "Hf", "N", "N", "N", "N"], "cartesian_positions_angstrom": [[3.332, 1.838, -15.224], [5.469, 10.773, -15.218], [4.677, 7.811, -15.15], [3.964, 4.916, -15.142], [3.631, 9.682, -14.571], [2.796, 6.76, -14.53], [1.543, 0.753, -14.474], [2.194, 3.778, -14.38], [7.574, 8.626, -13.845], [6.186, 2.643, -13.794], [8.463, 11.535, -13.774], [6.779, 5.713, -13.532], [5.045, 4.407, -13.332], [5.763, 7.63, -13.3], [6.52, 10.48, -13.231], [4.323, 1.587, -13.167], [3.386, 3.482, -12.468], [2.823, 0.247, -12.333], [3.947, 11.072, -12.237], [2.66, 8.929, -12.004], [4.676, 8.938, -12.013], [1.647, 2.222, -11.958], [2.42, 6.553, -10.984], [5.468, 5.483, -10.991], [4.324, 7.259, -10.831], [6.985, 11.765, -10.714], [4.026, 4.099, -10.679], [7.358, 9.763, -10.593], [6.989, 7.913, -10.353], [1.278, 1.382, -10.273], [5.333, 9.695, -10.116], [4.198, 11.056, -9.393], [4.275, 0.979, -9.197], [2.756, 2.127, -9.183], [2.65, 5.878, -9.164], [2.638, 10.03, -9.118], [5.659, 5.789, -9.121], [5.805, 2.039, -9.102], [5.586, 7.677, -9.13], [3.128, 4.07, -8.979], [4.374, 11.831, -7.665], [4.43, 7.943, -7.675], [2.814, 7.015, -7.708], [4.26, 0.006, -7.628], [7.052, 8.085, -7.636], [1.596, 3.831, -7.611], [5.832, 4.814, -7.604], [4.231, 3.916, -7.5], [1.333, 1.88, -7.512], [7.469, 10.004, -7.461], [4.398, 10.86, -6.092], [4.32, 1.067, -6.077], [2.972, 4.09, -6.02], [5.686, 7.826, -6.071], [2.816, 9.924, -6.029], [5.926, 1.942, -6.073], [5.96, 9.844, -6.128], [2.74, 2.043, -6.093], [2.842, 6.028, -6.136], [5.855, 5.899, -6.114], [5.802, 4.873, -4.557], [2.89, 7.029, -4.557], [7.328, 10.013, -4.557], [1.364, 1.888, -4.557], [4.192, 3.996, -4.557], [4.5, 7.906, -4.557], [1.58, 3.888, -4.557], [7.111, 8.013, -4.557], [4.309, 0.045, -4.557], [4.382, 11.857, -4.557], [4.339, 10.824, -3.038], [4.352, 1.078, -3.038], [2.982, 4.062, -3.038], [5.709, 7.839, -3.038], [2.729, 9.947, -3.038], [5.962, 1.955, -3.038], [5.926, 9.839, -3.038], [2.766, 2.062, -3.038], [2.847, 5.996, -3.038], [5.844, 5.906, -3.038], [5.802, 4.873, -1.519], [2.89, 7.029, -1.519], [7.328, 10.013, -1.519], [1.364, 1.888, -1.519], [4.192, 3.996, -1.519], [4.5, 7.906, -1.519], [1.58, 3.888, -1.519], [7.111, 8.013, -1.519], [4.309, 0.045, -1.519], [4.382, 11.857, -1.519], [4.339, 10.824, 0.0], [4.352, 1.078, 0.0], [2.982, 4.062, 0.0], [5.709, 7.839, 0.0], [2.729, 9.947, 0.0], [5.962, 1.955, 0.0], [5.926, 9.839, 0.0], [2.766, 2.062, 0.0], [2.847, 5.996, 0.0], [5.844, 5.906, 0.0], [5.802, 4.873, 1.519], [2.89, 7.029, 1.519], [7.328, 10.013, 1.519], [1.364, 1.888, 1.519], [4.192, 3.996, 1.519], [4.5, 7.906, 1.519], [1.58, 3.888, 1.519], [7.111, 8.013, 1.519], [4.309, 0.045, 1.519], [4.382, 11.857, 1.519], [4.339, 10.824, 3.038], [4.352, 1.078, 3.038], [2.982, 4.062, 3.038], [5.709, 7.839, 3.038], [2.729, 9.947, 3.038], [5.962, 1.955, 3.038], [5.926, 9.839, 3.038], [2.766, 2.062, 3.038], [2.847, 5.996, 3.038], [5.844, 5.906, 3.038], [5.802, 4.873, 4.557], [2.89, 7.029, 4.557], [7.328, 10.013, 4.557], [1.364, 1.888, 4.557], [4.192, 3.996, 4.557], [4.5, 7.906, 4.557], [1.58, 3.888, 4.557], [7.111, 8.013, 4.557], [4.309, 0.045, 4.557], [4.382, 11.857, 4.557], [4.344, 10.874, 6.109], [4.322, 1.099, 6.056], [2.965, 4.066, 6.038], [5.722, 7.811, 6.03], [2.762, 9.945, 6.048], [5.958, 1.92, 6.106], [5.911, 9.831, 6.121], [2.733, 2.066, 6.101], [2.863, 5.999, 6.09], [5.851, 5.891, 6.121], [7.32, 10.071, 7.46], [1.323, 1.85, 7.601], [7.199, 8.015, 7.548], [2.972, 7.01, 7.608], [4.146, 4.001, 7.589], [1.5, 3.887, 7.643], [5.747, 4.876, 7.658], [4.258, 0.076, 7.592], [4.6, 7.845, 7.688], [4.402, 11.787, 7.752], [2.637, 10.034, 8.953], [2.667, 2.087, 9.04], [6.016, 7.714, 9.02], [2.897, 4.061, 9.05], [2.739, 5.976, 9.116], [4.24, 1.104, 9.136], [5.9, 1.879, 9.178], [4.326, 10.623, 9.223], [5.746, 5.842, 9.311], [5.876, 9.678, 9.28], [4.079, 3.833, 10.513], [7.216, 7.985, 10.514], [1.361, 1.838, 10.597], [3.813, 0.041, 10.569], [7.456, 10.028, 10.762], [2.845, 6.807, 10.782], [5.709, 4.694, 10.814], [1.564, 3.844, 10.838], [3.749, 10.175, 11.158], [3.268, 3.699, 12.44], [2.898, 0.591, 12.589], [5.152, 4.881, 12.622], [6.58, 10.521, 12.644], [4.365, 1.946, 12.651], [5.727, 7.858, 12.798], [4.654, 9.667, 12.912], [4.139, 6.609, 13.2], [2.37, 5.515, 13.786], [1.689, 2.612, 13.776], [3.877, 11.488, 13.806], [3.056, 8.525, 13.833], [5.643, 1.492, 14.177], [6.352, 4.445, 14.322], [7.041, 7.444, 14.391], [7.738, 10.397, 14.409], [5.216, 6.336, 15.127], [3.821, 0.392, 15.056], [5.936, 9.316, 15.161], [4.594, 3.343, 15.165], [4.85, 11.22, 15.792], [2.715, 2.276, 15.698], [3.395, 5.221, 15.833], [4.093, 8.248, 15.873], [2.986, 10.138, 16.452], [0.845, 1.205, 16.406], [1.551, 4.144, 16.431], [2.233, 7.136, 16.431], [4.832, 0.106, 17.172], [5.552, 3.055, 17.162], [6.236, 6.039, 17.15], [6.969, 9.028, 17.178], [5.855, 10.928, 17.817], [3.684, 1.988, 17.809], [4.389, 4.948, 17.81], [5.112, 7.931, 17.82], [1.853, 0.902, 18.516], [2.543, 3.864, 18.496], [3.249, 6.844, 18.49], [4.005, 9.833, 18.505], [8.69, 11.722, 19.175], [6.519, 2.779, 19.196], [7.222, 5.747, 19.174], [7.97, 8.728, 19.18], [4.667, 1.701, 19.882], [5.342, 4.663, 19.834], [6.096, 7.654, 19.8], [6.85, 10.62, 19.838], [2.865, 0.6, 20.567], [3.543, 3.577, 20.605], [4.26, 6.545, 20.526], [5.037, 9.517, 20.569]]}, "structure_relaxed_in_r2scan": {"lattice_angstrom": [[5.808, 0.0, 0.0], [2.884, 11.902, 0.0], [-2.393, -2.217, 36.313]], "species": ["Hf", "Hf", "Hf", "Hf", "N", "N", "N", "N", "Hf", "Hf", "Hf", "Hf", "N", "N", "N", "N", "Hf", "Hf", "O", "O", "Hf", "O", "Ga", "Ga", "O", "O", "O", "Ga", "O", "Ga", "O", "Ga", "Ga", "O", "O", "O", "O", "O", "Ga", "Ga", "O", "O", "Ga", "O", "O", "O", "Ga", "O", "Ga", "Ga", "Ga", "Ga", "Ga", "Ga", "O", "O", "O", "O", "O", "O", "Ga", "Ga", "Ga", "Ga", "O", "O", "O", "O", "O", "O", "Ga", "Ga", "Ga", "Ga", "O", "O", "O", "O", "O", "O", "Ga", "Ga", "Ga", "Ga", "O", "O", "O", "O", "O", "O", "Ga", "Ga", "Ga", "Ga", "O", "O", "O", "O", "O", "O", "Ga", "Ga", "Ga", "Ga", "O", "O", "O", "O", "O", "O", "Ga", "Ga", "Ga", "Ga", "O", "O", "O", "O", "O", "O", "Ga", "Ga", "Ga", "Ga", "O", "O", "O", "O", "O", "O", "Ga", "Ga", "Ga", "Ga", "O", "O", "O", "O", "O", "O", "Ga", "Ga", "O", "Ga", "O", "O", "Ga", "O", "O", "O", "O", "O", "Ga", "Ga", "O", "Ga", "O", "Ga", "O", "O", "O", "O", "Ga", "O", "Hf", "Ga", "Ga", "O", "O", "Hf", "Hf", "N", "N", "N", "O", "Hf", "Hf", "N", "N", "N", "N", "Hf", "Hf", "Hf", "Hf", "N", "N", "N", "N", "Hf", "Hf", "Hf", "Hf", "N", "N", "N", "N", "Hf", "Hf", "Hf", "Hf", "N", "N", "N", "N", "Hf", "Hf", "Hf", "Hf", "N", "N", "N", "N", "Hf", "Hf", "Hf", "Hf", "N", "N", "N", "N"], "cartesian_positions_angstrom": [[3.383, 1.756, -15.194], [5.492, 10.673, -15.189], [4.746, 7.667, -15.097], [4.038, 4.79, -15.139], [3.718, 9.557, -14.486], [2.859, 6.659, -14.55], [1.636, 0.635, -14.426], [2.271, 3.679, -14.355], [7.621, 8.55, -13.789], [6.239, 2.525, -13.829], [8.465, 11.482, -13.755], [6.827, 5.638, -13.514], [5.112, 4.321, -13.297], [5.798, 7.536, -13.274], [6.467, 10.334, -13.12], [4.383, 1.518, -13.136], [3.477, 3.366, -12.495], [2.814, 0.221, -12.432], [3.932, 11.1, -12.148], [2.668, 8.967, -11.95], [4.688, 9.005, -12.142], [1.657, 2.177, -11.889], [2.394, 6.58, -11.025], [5.437, 5.489, -11.021], [4.337, 7.281, -10.864], [6.907, 11.778, -10.68], [4.026, 4.044, -10.668], [7.329, 9.765, -10.6], [7.0, 7.927, -10.286], [1.238, 1.402, -10.258], [5.291, 9.683, -10.095], [4.167, 11.069, -9.436], [4.234, 0.964, -9.189], [2.714, 2.114, -9.12], [2.646, 5.861, -9.157], [2.608, 10.064, -9.108], [5.628, 5.819, -9.115], [5.762, 2.033, -9.053], [5.442, 7.71, -9.266], [3.146, 4.068, -9.002], [4.358, 11.844, -7.658], [4.418, 7.938, -7.677], [2.792, 7.002, -7.72], [4.242, -0.006, -7.606], [7.081, 8.095, -7.551], [1.577, 3.842, -7.562], [5.825, 4.851, -7.621], [4.228, 3.929, -7.492], [1.31, 1.892, -7.524], [7.482, 9.987, -7.46], [4.401, 10.871, -6.11], [4.314, 1.062, -6.09], [2.967, 4.092, -6.048], [5.682, 7.832, -6.123], [2.813, 9.957, -6.002], [5.925, 1.926, -6.046], [5.953, 9.853, -6.088], [2.735, 2.041, -6.062], [2.843, 6.024, -6.118], [5.842, 5.904, -6.092], [5.802, 4.873, -4.557], [2.89, 7.029, -4.557], [7.328, 10.013, -4.557], [1.364, 1.888, -4.557], [4.192, 3.996, -4.557], [4.5, 7.906, -4.557], [1.58, 3.888, -4.557], [7.111, 8.013, -4.557], [4.309, 0.045, -4.557], [4.382, 11.857, -4.557], [4.339, 10.824, -3.038], [4.352, 1.078, -3.038], [2.982, 4.062, -3.038], [5.709, 7.839, -3.038], [2.729, 9.947, -3.038], [5.962, 1.955, -3.038], [5.926, 9.839, -3.038], [2.766, 2.062, -3.038], [2.847, 5.996, -3.038], [5.844, 5.906, -3.038], [5.802, 4.873, -1.519], [2.89, 7.029, -1.519], [7.328, 10.013, -1.519], [1.364, 1.888, -1.519], [4.192, 3.996, -1.519], [4.5, 7.906, -1.519], [1.58, 3.888, -1.519], [7.111, 8.013, -1.519], [4.309, 0.045, -1.519], [4.382, 11.857, -1.519], [4.339, 10.824, 0.0], [4.352, 1.078, 0.0], [2.982, 4.062, 0.0], [5.709, 7.839, 0.0], [2.729, 9.947, 0.0], [5.962, 1.955, 0.0], [5.926, 9.839, 0.0], [2.766, 2.062, 0.0], [2.847, 5.996, 0.0], [5.844, 5.906, 0.0], [5.802, 4.873, 1.519], [2.89, 7.029, 1.519], [7.328, 10.013, 1.519], [1.364, 1.888, 1.519], [4.192, 3.996, 1.519], [4.5, 7.906, 1.519], [1.58, 3.888, 1.519], [7.111, 8.013, 1.519], [4.309, 0.045, 1.519], [4.382, 11.857, 1.519], [4.339, 10.824, 3.038], [4.352, 1.078, 3.038], [2.982, 4.062, 3.038], [5.709, 7.839, 3.038], [2.729, 9.947, 3.038], [5.962, 1.955, 3.038], [5.926, 9.839, 3.038], [2.766, 2.062, 3.038], [2.847, 5.996, 3.038], [5.844, 5.906, 3.038], [5.802, 4.873, 4.557], [2.89, 7.029, 4.557], [7.328, 10.013, 4.557], [1.364, 1.888, 4.557], [4.192, 3.996, 4.557], [4.5, 7.906, 4.557], [1.58, 3.888, 4.557], [7.111, 8.013, 4.557], [4.309, 0.045, 4.557], [4.382, 11.857, 4.557], [4.339, 10.871, 6.132], [4.323, 1.098, 6.066], [2.957, 4.063, 6.066], [5.725, 7.817, 6.055], [2.747, 9.962, 6.037], [5.962, 1.916, 6.081], [5.914, 9.837, 6.088], [2.736, 2.067, 6.061], [2.863, 5.996, 6.069], [5.843, 5.891, 6.103], [7.312, 10.072, 7.502], [1.313, 1.845, 7.61], [7.196, 7.996, 7.509], [2.97, 6.995, 7.608], [4.146, 4.014, 7.576], [1.503, 3.896, 7.599], [5.746, 4.89, 7.668], [4.267, 0.079, 7.576], [4.6, 7.826, 7.663], [4.41, 11.799, 7.736], [2.698, 10.034, 8.926], [2.671, 2.093, 9.003], [6.026, 7.73, 9.016], [2.891, 4.058, 9.074], [2.75, 5.974, 9.106], [4.233, 1.103, 9.139], [5.893, 1.879, 9.147], [4.375, 10.658, 9.269], [5.759, 5.856, 9.292], [5.931, 9.698, 9.168], [4.101, 3.836, 10.486], [7.237, 8.01, 10.464], [1.345, 1.851, 10.595], [3.784, -0.003, 10.504], [7.508, 10.049, 10.771], [2.861, 6.833, 10.778], [5.715, 4.707, 10.826], [1.581, 3.845, 10.776], [3.809, 10.204, 11.135], [3.31, 3.698, 12.446], [2.876, 0.597, 12.653], [5.169, 4.856, 12.612], [6.614, 10.533, 12.614], [4.382, 1.913, 12.589], [5.786, 7.825, 12.741], [4.715, 9.629, 12.932], [4.17, 6.61, 13.237], [2.399, 5.477, 13.718], [1.736, 2.556, 13.723], [3.913, 11.485, 13.787], [3.097, 8.509, 13.779], [5.63, 1.48, 14.143], [6.395, 4.441, 14.327], [7.069, 7.429, 14.344], [7.779, 10.368, 14.366], [5.259, 6.317, 15.104], [3.833, 0.382, 15.03], [5.92, 9.32, 15.112], [4.583, 3.327, 15.128], [4.886, 11.215, 15.762], [2.735, 2.282, 15.676], [3.432, 5.207, 15.81], [4.127, 8.222, 15.845], [2.983, 10.152, 16.417], [0.842, 1.198, 16.384], [1.528, 4.141, 16.386], [2.229, 7.157, 16.393], [4.85, 0.115, 17.132], [5.567, 3.053, 17.133], [6.24, 6.034, 17.074], [6.968, 9.045, 17.172], [5.861, 10.936, 17.768], [3.7, 1.983, 17.77], [4.42, 4.935, 17.793], [5.155, 7.914, 17.805], [1.888, 0.882, 18.494], [2.545, 3.881, 18.412], [3.261, 6.858, 18.452], [4.011, 9.817, 18.475], [8.66, 11.749, 19.113], [6.533, 2.799, 19.146], [7.214, 5.768, 19.143], [7.96, 8.734, 19.153], [4.659, 1.739, 19.876], [5.317, 4.692, 19.804], [6.103, 7.666, 19.766], [6.853, 10.633, 19.791], [2.85, 0.618, 20.514], [3.55, 3.602, 20.552], [4.257, 6.574, 20.497], [5.053, 9.509, 20.54]]}}, {"contact_face": "(311)", "contact_strains_percent": [6.5, -4.4], "area_angstrom2": 69.1, "formula": "Ga58Hf36N36O90", "electron_barrier_eV": -0.05, "hole_barrier_eV": 4.23, "interface_energy_J_per_m2": 0.37, "k_mesh": [6, 2, 1], "largest_force_eV_per_angstrom": 0.097, "relaxation_settled": true, "thickest_mixed_layer_angstrom": 0.6, "contact_atoms": 72, "contact_atoms_over_3.6_angstrom_from_the_semiconductors": 45, "structure_from_the_learned_potential": {"lattice_angstrom": [[5.808, 0.0, 0.0], [2.884, 11.902, 0.0], [-0.503, 1.341, 36.401]], "species": ["Hf", "Hf", "Hf", "Hf", "N", "N", "N", "N", "Hf", "Hf", "N", "N", "Hf", "N", "Hf", "N", "O", "O", "Hf", "Ga", "Hf", "O", "O", "Ga", "O", "O", "Ga", "O", "Ga", "O", "O", "Ga", "O", "O", "Ga", "O", "O", "O", "O", "Ga", "O", "Ga", "Ga", "O", "Ga", "Ga", "Ga", "Ga", "Ga", "O", "O", "O", "O", "O", "O", "Ga", "Ga", "Ga", "Ga", "O", "O", "O", "O", "O", "O", "Ga", "Ga", "Ga", "Ga", "O", "O", "O", "O", "O", "O", "Ga", "Ga", "Ga", "Ga", "O", "O", "O", "O", "O", "O", "Ga", "Ga", "Ga", "Ga", "O", "O", "O", "O", "O", "O", "Ga", "Ga", "Ga", "Ga", "O", "O", "O", "O", "O", "O", "Ga", "Ga", "Ga", "Ga", "O", "O", "O", "O", "O", "O", "Ga", "Ga", "Ga", "Ga", "O", "O", "O", "O", "O", "O", "Ga", "Ga", "Ga", "Ga", "O", "O", "O", "O", "O", "O", "Ga", "Ga", "Ga", "O", "O", "O", "O", "O", "O", "Ga", "Ga", "Ga", "O", "O", "O", "Ga", "O", "Ga", "O", "O", "O", "Ga", "Ga", "Ga", "O", "O", "O", "Ga", "O", "O", "O", "Hf", "Hf", "Hf", "N", "N", "N", "N", "Hf", "Hf", "Hf", "N", "N", "N", "N", "Hf", "Hf", "Hf", "Hf", "N", "N", "N", "N", "Hf", "Hf", "Hf", "Hf", "N", "N", "N", "N", "Hf", "Hf", "Hf", "Hf", "N", "N", "N", "N", "Hf", "Hf", "Hf", "Hf", "N", "N", "N", "N", "Hf", "Hf", "Hf", "Hf", "N", "N", "N", "N"], "cartesian_positions_angstrom": [[5.883, 4.95, -14.647], [5.12, 7.937, -14.597], [0.907, 2.036, -14.544], [4.47, 10.968, -14.537], [3.314, 9.05, -14.122], [5.544, 0.154, -14.09], [4.022, 6.039, -14.109], [4.762, 3.087, -14.043], [2.161, 7.166, -13.452], [7.266, 10.088, -13.388], [5.736, 11.375, -13.021], [6.362, 8.304, -13.029], [3.923, 1.195, -12.988], [7.04, 5.338, -12.893], [3.083, 4.233, -13.021], [2.092, 2.344, -12.751], [4.233, 4.65, -11.395], [4.918, 1.34, -11.196], [5.993, 5.482, -11.05], [3.24, 6.982, -10.843], [1.197, 1.914, -10.8], [5.083, 7.381, -10.691], [1.479, 4.026, -10.481], [7.523, 9.984, -10.639], [1.803, 0.1, -10.532], [2.813, 2.246, -9.308], [4.361, 1.277, -9.288], [6.033, 9.727, -9.235], [4.497, 10.842, -9.176], [3.078, 6.039, -9.173], [2.873, 9.938, -9.138], [2.747, 4.171, -9.006], [6.11, 5.901, -9.015], [5.984, 2.057, -8.986], [5.701, 7.784, -8.944], [4.305, 0.092, -7.814], [4.135, 4.012, -7.64], [4.438, 11.842, -7.619], [7.166, 8.046, -7.64], [2.904, 7.02, -7.612], [4.489, 7.956, -7.548], [5.76, 4.829, -7.58], [7.39, 10.045, -7.62], [1.552, 3.866, -7.512], [1.353, 1.852, -7.505], [4.367, 10.827, -6.07], [4.34, 1.007, -6.136], [2.984, 4.064, -6.032], [5.724, 7.839, -6.014], [2.732, 9.996, -6.107], [5.93, 1.924, -6.066], [5.956, 9.847, -6.134], [2.775, 2.036, -6.123], [2.834, 6.002, -6.098], [5.826, 5.908, -6.09], [5.802, 4.873, -4.557], [2.89, 7.029, -4.557], [7.328, 10.013, -4.557], [1.364, 1.888, -4.557], [4.192, 3.996, -4.557], [4.5, 7.906, -4.557], [1.58, 3.888, -4.557], [7.111, 8.013, -4.557], [4.309, 0.045, -4.557], [4.382, 11.857, -4.557], [4.339, 10.824, -3.038], [4.352, 1.078, -3.038], [2.982, 4.062, -3.038], [5.709, 7.839, -3.038], [2.729, 9.947, -3.038], [5.962, 1.955, -3.038], [5.926, 9.839, -3.038], [2.766, 2.062, -3.038], [2.847, 5.996, -3.038], [5.844, 5.906, -3.038], [5.802, 4.873, -1.519], [2.89, 7.029, -1.519], [7.328, 10.013, -1.519], [1.364, 1.888, -1.519], [4.192, 3.996, -1.519], [4.5, 7.906, -1.519], [1.58, 3.888, -1.519], [7.111, 8.013, -1.519], [4.309, 0.045, -1.519], [4.382, 11.857, -1.519], [4.339, 10.824, 0.0], [4.352, 1.078, 0.0], [2.982, 4.062, 0.0], [5.709, 7.839, 0.0], [2.729, 9.947, 0.0], [5.962, 1.955, 0.0], [5.926, 9.839, 0.0], [2.766, 2.062, 0.0], [2.847, 5.996, 0.0], [5.844, 5.906, 0.0], [5.802, 4.873, 1.519], [2.89, 7.029, 1.519], [7.328, 10.013, 1.519], [1.364, 1.888, 1.519], [4.192, 3.996, 1.519], [4.5, 7.906, 1.519], [1.58, 3.888, 1.519], [7.111, 8.013, 1.519], [4.309, 0.045, 1.519], [4.382, 11.857, 1.519], [4.339, 10.824, 3.038], [4.352, 1.078, 3.038], [2.982, 4.062, 3.038], [5.709, 7.839, 3.038], [2.729, 9.947, 3.038], [5.962, 1.955, 3.038], [5.926, 9.839, 3.038], [2.766, 2.062, 3.038], [2.847, 5.996, 3.038], [5.844, 5.906, 3.038], [5.802, 4.873, 4.557], [2.89, 7.029, 4.557], [7.328, 10.013, 4.557], [1.364, 1.888, 4.557], [4.192, 3.996, 4.557], [4.5, 7.906, 4.557], [1.58, 3.888, 4.557], [7.111, 8.013, 4.557], [4.309, 0.045, 4.557], [4.382, 11.857, 4.557], [4.356, 10.836, 6.081], [4.337, 1.089, 6.054], [2.978, 4.087, 6.014], [5.714, 7.827, 6.011], [2.749, 9.948, 6.087], [5.94, 1.992, 6.087], [5.93, 9.821, 6.124], [2.749, 2.081, 6.144], [2.854, 6.013, 6.146], [5.873, 5.904, 6.088], [7.348, 10.042, 7.545], [1.323, 1.855, 7.565], [5.822, 4.867, 7.585], [7.195, 8.007, 7.582], [4.198, 4.036, 7.568], [4.263, 0.06, 7.602], [4.526, 7.87, 7.627], [1.592, 3.907, 7.686], [4.326, 11.834, 7.657], [2.938, 6.975, 7.727], [5.887, 7.858, 8.944], [3.013, 4.048, 9.005], [5.916, 5.967, 9.075], [5.9, 2.008, 9.074], [5.765, 9.8, 9.068], [4.304, 1.076, 9.124], [2.607, 9.859, 9.184], [4.181, 10.797, 9.19], [2.696, 2.088, 9.2], [2.929, 6.021, 9.425], [4.141, 3.905, 10.492], [6.965, 10.002, 10.57], [1.295, 1.9, 10.596], [5.029, 5.53, 10.588], [7.191, 11.872, 10.573], [6.944, 8.03, 10.626], [4.165, 11.865, 10.692], [2.632, 7.012, 11.139], [4.514, 7.165, 11.334], [6.197, 4.788, 11.802], [5.497, 9.831, 11.839], [5.637, 0.078, 12.186], [4.878, 3.162, 12.314], [5.876, 8.002, 12.768], [7.76, 10.262, 12.899], [2.071, 7.078, 12.959], [3.969, 1.211, 12.978], [3.162, 4.033, 13.121], [5.808, 11.054, 13.483], [1.383, 5.19, 13.559], [2.148, 2.205, 13.607], [1.056, 0.27, 14.11], [6.04, 3.307, 14.206], [5.322, 6.319, 14.23], [4.701, 9.176, 14.252], [3.459, 7.374, 14.822], [2.833, 10.292, 14.816], [4.238, 4.444, 14.97], [4.999, 1.413, 14.969], [6.747, 11.377, 15.511], [7.541, 8.464, 15.617], [3.107, 2.476, 15.591], [2.379, 5.5, 15.572], [6.366, 6.598, 16.253], [1.26, 3.574, 16.297], [5.676, 9.5, 16.236], [2.009, 0.576, 16.264], [5.982, 1.687, 16.96], [3.786, 10.591, 16.896], [5.253, 4.69, 16.958], [4.488, 7.639, 16.878], [2.691, 8.737, 17.619], [3.397, 5.762, 17.624], [7.74, 11.699, 17.587], [4.116, 2.777, 17.623], [2.277, 3.87, 18.309], [3.005, 0.889, 18.288], [7.35, 6.842, 18.278], [6.619, 9.814, 18.271], [4.763, 10.905, 18.945], [5.496, 7.922, 18.946], [1.133, 1.974, 18.951], [6.218, 4.944, 18.962], [4.415, 6.035, 19.686], [5.152, 3.086, 19.712], [3.697, 9.019, 19.677], [0.067, 0.108, 19.67], [4.016, 1.217, 20.286], [7.642, 10.119, 20.228], [3.26, 4.145, 20.344], [2.539, 7.091, 20.273], [6.507, 8.203, 20.978], [1.436, 5.227, 21.051], [5.775, 11.205, 20.972], [2.129, 2.282, 20.981]]}, "structure_relaxed_in_r2scan": {"lattice_angstrom": [[5.808, 0.0, 0.0], [2.884, 11.902, 0.0], [-0.554, 1.322, 36.348]], "species": ["Hf", "Hf", "Hf", "Hf", "N", "N", "N", "N", "Hf", "Hf", "N", "N", "Hf", "N", "Hf", "N", "O", "O", "Hf", "Ga", "Hf", "O", "O", "Ga", "O", "O", "Ga", "O", "Ga", "O", "O", "Ga", "O", "O", "Ga", "O", "O", "O", "O", "Ga", "O", "Ga", "Ga", "O", "Ga", "Ga", "Ga", "Ga", "Ga", "O", "O", "O", "O", "O", "O", "Ga", "Ga", "Ga", "Ga", "O", "O", "O", "O", "O", "O", "Ga", "Ga", "Ga", "Ga", "O", "O", "O", "O", "O", "O", "Ga", "Ga", "Ga", "Ga", "O", "O", "O", "O", "O", "O", "Ga", "Ga", "Ga", "Ga", "O", "O", "O", "O", "O", "O", "Ga", "Ga", "Ga", "Ga", "O", "O", "O", "O", "O", "O", "Ga", "Ga", "Ga", "Ga", "O", "O", "O", "O", "O", "O", "Ga", "Ga", "Ga", "Ga", "O", "O", "O", "O", "O", "O", "Ga", "Ga", "Ga", "Ga", "O", "O", "O", "O", "O", "O", "Ga", "Ga", "Ga", "O", "O", "O", "O", "O", "O", "Ga", "Ga", "Ga", "O", "O", "O", "Ga", "O", "Ga", "O", "O", "O", "Ga", "Ga", "Ga", "O", "O", "O", "Ga", "O", "O", "O", "Hf", "Hf", "Hf", "N", "N", "N", "N", "Hf", "Hf", "Hf", "N", "N", "N", "N", "Hf", "Hf", "Hf", "Hf", "N", "N", "N", "N", "Hf", "Hf", "Hf", "Hf", "N", "N", "N", "N", "Hf", "Hf", "Hf", "Hf", "N", "N", "N", "N", "Hf", "Hf", "Hf", "Hf", "N", "N", "N", "N", "Hf", "Hf", "Hf", "Hf", "N", "N", "N", "N"], "cartesian_positions_angstrom": [[5.92, 4.945, -14.64], [5.142, 7.935, -14.575], [0.895, 2.013, -14.552], [4.466, 10.943, -14.503], [3.331, 9.036, -14.074], [5.538, 0.124, -14.04], [4.041, 6.025, -14.082], [4.766, 3.059, -14.015], [2.184, 7.16, -13.483], [7.268, 10.072, -13.446], [5.729, 11.33, -12.974], [6.386, 8.28, -12.99], [3.893, 1.157, -13.008], [7.056, 5.325, -12.871], [3.106, 4.212, -13.102], [2.088, 2.34, -12.71], [4.207, 4.717, -11.395], [4.886, 1.324, -11.164], [5.998, 5.511, -11.095], [3.264, 6.895, -10.852], [1.146, 1.916, -10.837], [5.075, 7.403, -10.672], [1.394, 4.012, -10.421], [7.546, 9.959, -10.652], [1.804, 0.127, -10.497], [2.77, 2.238, -9.233], [4.341, 1.293, -9.298], [6.04, 9.731, -9.193], [4.496, 10.844, -9.182], [3.055, 6.022, -9.145], [2.875, 9.93, -9.107], [2.71, 4.165, -9.023], [6.108, 5.933, -8.999], [5.952, 2.063, -8.95], [5.683, 7.789, -8.943], [4.303, 0.089, -7.8], [4.128, 4.02, -7.623], [4.436, 11.84, -7.608], [7.151, 8.044, -7.58], [2.888, 7.01, -7.61], [4.476, 7.946, -7.526], [5.752, 4.84, -7.603], [7.391, 10.048, -7.632], [1.548, 3.882, -7.478], [1.361, 1.858, -7.542], [4.363, 10.83, -6.082], [4.349, 1.011, -6.155], [2.984, 4.059, -6.059], [5.727, 7.838, -6.039], [2.724, 10.008, -6.086], [5.948, 1.906, -6.053], [5.95, 9.851, -6.092], [2.776, 2.031, -6.092], [2.832, 6.001, -6.076], [5.816, 5.905, -6.075], [5.802, 4.873, -4.557], [2.89, 7.029, -4.557], [7.328, 10.013, -4.557], [1.364, 1.888, -4.557], [4.192, 3.996, -4.557], [4.5, 7.906, -4.557], [1.58, 3.888, -4.557], [7.111, 8.013, -4.557], [4.309, 0.045, -4.557], [4.382, 11.857, -4.557], [4.339, 10.824, -3.038], [4.352, 1.078, -3.038], [2.982, 4.062, -3.038], [5.709, 7.839, -3.038], [2.729, 9.947, -3.038], [5.962, 1.955, -3.038], [5.926, 9.839, -3.038], [2.766, 2.062, -3.038], [2.847, 5.996, -3.038], [5.844, 5.906, -3.038], [5.802, 4.873, -1.519], [2.89, 7.029, -1.519], [7.328, 10.013, -1.519], [1.364, 1.888, -1.519], [4.192, 3.996, -1.519], [4.5, 7.906, -1.519], [1.58, 3.888, -1.519], [7.111, 8.013, -1.519], [4.309, 0.045, -1.519], [4.382, 11.857, -1.519], [4.339, 10.824, 0.0], [4.352, 1.078, 0.0], [2.982, 4.062, 0.0], [5.709, 7.839, 0.0], [2.729, 9.947, 0.0], [5.962, 1.955, 0.0], [5.926, 9.839, 0.0], [2.766, 2.062, 0.0], [2.847, 5.996, 0.0], [5.844, 5.906, 0.0], [5.802, 4.873, 1.519], [2.89, 7.029, 1.519], [7.328, 10.013, 1.519], [1.364, 1.888, 1.519], [4.192, 3.996, 1.519], [4.5, 7.906, 1.519], [1.58, 3.888, 1.519], [7.111, 8.013, 1.519], [4.309, 0.045, 1.519], [4.382, 11.857, 1.519], [4.339, 10.824, 3.038], [4.352, 1.078, 3.038], [2.982, 4.062, 3.038], [5.709, 7.839, 3.038], [2.729, 9.947, 3.038], [5.962, 1.955, 3.038], [5.926, 9.839, 3.038], [2.766, 2.062, 3.038], [2.847, 5.996, 3.038], [5.844, 5.906, 3.038], [5.802, 4.873, 4.557], [2.89, 7.029, 4.557], [7.328, 10.013, 4.557], [1.364, 1.888, 4.557], [4.192, 3.996, 4.557], [4.5, 7.906, 4.557], [1.58, 3.888, 4.557], [7.111, 8.013, 4.557], [4.309, 0.045, 4.557], [4.382, 11.857, 4.557], [4.357, 10.832, 6.102], [4.35, 1.086, 6.073], [2.976, 4.093, 6.046], [5.714, 7.839, 6.048], [2.743, 9.958, 6.068], [5.961, 1.972, 6.069], [5.938, 9.834, 6.08], [2.759, 2.073, 6.083], [2.862, 6.026, 6.128], [5.869, 5.912, 6.064], [7.371, 10.044, 7.591], [1.355, 1.85, 7.586], [5.832, 4.88, 7.588], [7.18, 8.013, 7.554], [4.208, 4.055, 7.541], [4.298, 0.055, 7.588], [4.528, 7.882, 7.611], [1.612, 3.931, 7.617], [4.337, 11.827, 7.649], [2.935, 6.991, 7.737], [5.889, 7.879, 8.967], [3.025, 4.06, 9.008], [5.891, 5.986, 9.05], [5.943, 2.037, 9.056], [5.811, 9.816, 9.048], [4.364, 1.09, 9.123], [2.656, 9.845, 9.174], [4.219, 10.805, 9.225], [2.756, 2.089, 9.072], [2.902, 6.036, 9.383], [4.16, 3.932, 10.461], [6.975, 9.99, 10.656], [1.404, 1.947, 10.605], [5.081, 5.528, 10.606], [7.196, 11.855, 10.528], [6.961, 8.028, 10.606], [4.171, 11.926, 10.663], [2.653, 7.031, 11.146], [4.536, 7.164, 11.314], [6.218, 4.745, 11.783], [5.408, 9.82, 11.804], [5.629, 0.074, 12.176], [4.836, 3.136, 12.309], [5.883, 8.028, 12.801], [7.725, 10.198, 12.805], [2.068, 7.046, 12.947], [3.95, 1.163, 12.945], [3.137, 4.022, 13.098], [5.777, 11.087, 13.441], [1.382, 5.143, 13.541], [2.128, 2.163, 13.565], [1.0, 0.241, 14.085], [6.002, 3.278, 14.198], [5.3, 6.308, 14.22], [4.676, 9.156, 14.251], [3.416, 7.357, 14.792], [2.812, 10.293, 14.769], [4.221, 4.423, 14.933], [4.984, 1.381, 14.935], [6.704, 11.347, 15.469], [7.504, 8.448, 15.572], [3.108, 2.47, 15.589], [2.358, 5.476, 15.546], [6.37, 6.584, 16.227], [1.231, 3.567, 16.229], [5.672, 9.472, 16.204], [1.968, 0.551, 16.208], [5.971, 1.681, 16.941], [3.765, 10.559, 16.871], [5.228, 4.668, 16.94], [4.471, 7.616, 16.87], [2.681, 8.742, 17.596], [3.384, 5.737, 17.59], [7.716, 11.674, 17.565], [4.089, 2.718, 17.633], [2.244, 3.834, 18.284], [2.943, 0.842, 18.24], [7.296, 6.796, 18.232], [6.565, 9.774, 18.205], [4.744, 10.879, 18.941], [5.481, 7.908, 18.949], [1.12, 1.921, 18.933], [6.181, 4.903, 18.962], [4.404, 6.008, 19.649], [5.158, 3.064, 19.689], [3.698, 8.988, 19.653], [0.062, 0.096, 19.652], [3.98, 1.178, 20.249], [7.607, 10.081, 20.17], [3.222, 4.1, 20.329], [2.506, 7.067, 20.232], [6.478, 8.165, 20.942], [1.452, 5.206, 21.04], [5.72, 11.156, 20.942], [2.131, 2.253, 20.966]]}}, {"contact_face": "(111)", "contact_strains_percent": [6.3, 4.8], "area_angstrom2": 69.1, "formula": "Ga58Hf39N36O91", "electron_barrier_eV": 0.42, "hole_barrier_eV": 3.77, "interface_energy_J_per_m2": -0.1, "rough_electron_barriers_at_the_semiconductors_upper_and_lower_faces_from_the_field_in_its_middle_eV": [0.18, 0.65], "k_mesh": [6, 2, 1], "largest_force_eV_per_angstrom": 0.157, "relaxation_settled": true, "thickest_mixed_layer_angstrom": 0.2, "contact_atoms": 75, "contact_atoms_over_3.6_angstrom_from_the_semiconductors": 42, "structure_from_the_learned_potential": {"lattice_angstrom": [[5.808, 0.0, 0.0], [2.884, 11.902, 0.0], [-3.444, -3.317, 38.203]], "species": ["Hf", "Hf", "Hf", "Hf", "Hf", "Hf", "Hf", "N", "N", "N", "N", "N", "N", "N", "Hf", "Hf", "Hf", "Hf", "Hf", "Hf", "Hf", "O", "O", "O", "O", "N", "O", "Ga", "Ga", "O", "Ga", "O", "Ga", "Ga", "O", "O", "O", "O", "O", "Ga", "Ga", "O", "O", "O", "Ga", "O", "Ga", "Ga", "O", "O", "Ga", "Ga", "Ga", "Ga", "Ga", "O", "O", "O", "O", "O", "O", "Ga", "Ga", "Ga", "Ga", "O", "O", "O", "O", "O", "O", "Ga", "Ga", "Ga", "Ga", "O", "O", "O", "O", "O", "O", "Ga", "Ga", "Ga", "Ga", "O", "O", "O", "O", "O", "O", "Ga", "Ga", "Ga", "Ga", "O", "O", "O", "O", "O", "O", "Ga", "Ga", "Ga", "Ga", "O", "O", "O", "O", "O", "O", "Ga", "Ga", "Ga", "Ga", "O", "O", "O", "O", "O", "O", "Ga", "Ga", "Ga", "Ga", "O", "O", "O", "O", "O", "O", "Ga", "Ga", "Ga", "Ga", "O", "O", "O", "O", "O", "O", "Ga", "O", "O", "O", "Ga", "O", "Ga", "Ga", "O", "O", "Ga", "Ga", "O", "O", "O", "O", "O", "Ga", "Ga", "O", "Ga", "Ga", "O", "Ga", "O", "O", "O", "O", "O", "O", "Hf", "Hf", "Hf", "Hf", "N", "N", "N", "N", "N", "N", "N", "Hf", "Hf", "Hf", "Hf", "Hf", "Hf", "Hf", "N", "N", "N", "N", "N", "N", "N", "Hf", "Hf", "Hf", "Hf", "Hf", "Hf", "Hf", "N", "N", "N", "N", "N", "N", "N", "Hf", "Hf", "Hf", "Hf", "Hf", "Hf", "Hf", "N", "N", "N", "N", "N", "N", "N"], "cartesian_positions_angstrom": [[7.483, 7.629, -15.649], [1.708, 4.226, -15.603], [4.572, 5.898, -15.605], [4.594, 9.333, -15.6], [4.583, 2.512, -15.555], [7.484, 11.028, -15.505], [1.695, 0.79, -15.476], [5.556, 7.607, -14.351], [2.653, 5.918, -14.326], [2.672, 9.326, -14.291], [5.518, 4.246, -14.28], [2.722, 2.562, -14.238], [5.562, 0.789, -14.22], [5.522, 10.987, -14.217], [0.768, 2.588, -13.086], [6.52, 9.287, -13.057], [3.573, 7.616, -13.065], [6.503, 5.956, -13.058], [3.714, 0.782, -12.939], [3.664, 10.937, -12.864], [3.632, 4.166, -12.682], [4.686, 2.464, -12.232], [1.609, 4.329, -12.202], [4.609, 9.153, -12.175], [7.479, 7.57, -12.168], [4.604, 6.062, -12.081], [4.088, 11.529, -10.875], [7.216, 10.739, -10.711], [1.372, 1.581, -10.636], [3.744, 4.07, -10.565], [4.283, 5.83, -10.28], [5.749, 9.615, -9.476], [4.265, 0.886, -9.37], [4.2, 10.623, -9.262], [2.509, 9.907, -9.226], [5.771, 6.092, -9.192], [5.908, 1.806, -9.199], [2.857, 6.018, -9.132], [2.669, 1.977, -9.108], [2.905, 3.9, -8.943], [5.811, 7.919, -8.809], [4.348, 11.695, -7.734], [1.488, 3.871, -7.695], [4.269, 0.049, -7.633], [5.777, 4.907, -7.661], [4.188, 4.003, -7.576], [2.916, 7.014, -7.607], [1.27, 1.743, -7.644], [4.469, 7.99, -7.513], [7.172, 8.055, -7.542], [7.427, 10.092, -7.527], [4.38, 10.836, -6.087], [4.318, 1.069, -6.096], [2.975, 4.047, -6.016], [5.726, 7.846, -5.977], [2.781, 9.927, -6.056], [5.955, 1.912, -6.119], [5.962, 9.838, -6.12], [2.729, 2.066, -6.142], [2.833, 5.986, -6.092], [5.845, 5.91, -6.12], [5.802, 4.873, -4.557], [2.89, 7.029, -4.557], [7.328, 10.013, -4.557], [1.364, 1.888, -4.557], [4.192, 3.996, -4.557], [4.5, 7.906, -4.557], [1.58, 3.888, -4.557], [7.111, 8.013, -4.557], [4.309, 0.045, -4.557], [4.382, 11.857, -4.557], [4.339, 10.824, -3.038], [4.352, 1.078, -3.038], [2.982, 4.062, -3.038], [5.709, 7.839, -3.038], [2.729, 9.947, -3.038], [5.962, 1.955, -3.038], [5.926, 9.839, -3.038], [2.766, 2.062, -3.038], [2.847, 5.996, -3.038], [5.844, 5.906, -3.038], [5.802, 4.873, -1.519], [2.89, 7.029, -1.519], [7.328, 10.013, -1.519], [1.364, 1.888, -1.519], [4.192, 3.996, -1.519], [4.5, 7.906, -1.519], [1.58, 3.888, -1.519], [7.111, 8.013, -1.519], [4.309, 0.045, -1.519], [4.382, 11.857, -1.519], [4.339, 10.824, 0.0], [4.352, 1.078, 0.0], [2.982, 4.062, 0.0], [5.709, 7.839, 0.0], [2.729, 9.947, 0.0], [5.962, 1.955, 0.0], [5.926, 9.839, 0.0], [2.766, 2.062, 0.0], [2.847, 5.996, 0.0], [5.844, 5.906, 0.0], [5.802, 4.873, 1.519], [2.89, 7.029, 1.519], [7.328, 10.013, 1.519], [1.364, 1.888, 1.519], [4.192, 3.996, 1.519], [4.5, 7.906, 1.519], [1.58, 3.888, 1.519], [7.111, 8.013, 1.519], [4.309, 0.045, 1.519], [4.382, 11.857, 1.519], [4.339, 10.824, 3.038], [4.352, 1.078, 3.038], [2.982, 4.062, 3.038], [5.709, 7.839, 3.038], [2.729, 9.947, 3.038], [5.962, 1.955, 3.038], [5.926, 9.839, 3.038], [2.766, 2.062, 3.038], [2.847, 5.996, 3.038], [5.844, 5.906, 3.038], [5.802, 4.873, 4.557], [2.89, 7.029, 4.557], [7.328, 10.013, 4.557], [1.364, 1.888, 4.557], [4.192, 3.996, 4.557], [4.5, 7.906, 4.557], [1.58, 3.888, 4.557], [7.111, 8.013, 4.557], [4.309, 0.045, 4.557], [4.382, 11.857, 4.557], [4.332, 10.826, 6.094], [4.32, 1.007, 6.129], [2.992, 4.066, 5.988], [5.711, 7.861, 6.036], [2.68, 10.033, 6.166], [5.899, 1.952, 6.038], [5.918, 9.846, 6.127], [2.765, 2.057, 6.104], [2.847, 5.982, 6.092], [5.884, 5.928, 6.082], [1.306, 1.892, 7.447], [4.32, 3.947, 7.49], [4.444, 7.87, 7.553], [1.606, 3.863, 7.554], [5.865, 4.932, 7.62], [4.429, 11.91, 7.606], [2.855, 6.973, 7.641], [7.327, 10.062, 7.722], [7.147, 8.04, 7.66], [4.33, 0.134, 7.812], [3.08, 4.077, 8.829], [5.634, 7.86, 8.987], [5.907, 9.798, 9.107], [6.124, 2.04, 9.103], [5.845, 5.943, 9.146], [2.808, 5.847, 9.143], [2.896, 10.117, 9.251], [4.507, 1.221, 9.308], [4.54, 11.044, 9.271], [2.964, 2.287, 9.29], [1.605, 1.43, 10.364], [7.191, 5.762, 10.508], [7.072, 7.728, 10.57], [2.757, 8.97, 10.673], [4.25, 7.83, 10.661], [4.521, 0.963, 11.221], [3.976, 3.836, 11.522], [1.19, 2.645, 11.706], [4.666, 10.13, 11.784], [7.322, 9.814, 11.881], [5.685, 8.412, 11.941], [6.174, 11.407, 12.04], [5.152, 2.594, 12.587], [2.355, 4.174, 12.589], [6.096, 4.148, 13.93], [3.233, 2.671, 13.971], [5.904, 7.73, 13.907], [2.996, 5.812, 13.98], [5.924, 1.026, 14.054], [5.985, 11.232, 14.064], [3.074, 9.385, 14.217], [3.948, 11.136, 14.889], [6.902, 5.985, 14.937], [3.928, 7.651, 14.912], [6.944, 9.418, 14.97], [4.077, 0.963, 15.13], [4.123, 4.317, 15.175], [1.213, 2.567, 15.189], [7.931, 11.111, 16.36], [5.043, 9.411, 16.356], [2.072, 7.663, 16.305], [5.073, 2.614, 16.434], [2.121, 0.877, 16.392], [5.037, 6.03, 16.331], [2.139, 4.308, 16.398], [3.122, 2.611, 17.71], [0.201, 0.906, 17.695], [5.968, 11.096, 17.656], [3.073, 5.994, 17.654], [6.022, 4.303, 17.683], [3.099, 9.408, 17.638], [5.967, 7.708, 17.625], [4.064, 0.879, 18.891], [4.046, 11.072, 18.87], [6.956, 9.396, 18.86], [4.07, 4.323, 18.886], [1.17, 2.6, 18.896], [4.047, 7.721, 18.861], [6.964, 6.034, 18.87], [2.113, 4.307, 20.134], [5.02, 2.601, 20.145], [2.121, 0.886, 20.148], [2.121, 7.713, 20.144], [5.017, 6.021, 20.133], [7.915, 11.089, 20.155], [5.02, 9.403, 20.156], [3.084, 2.596, 21.401], [0.186, 0.884, 21.42], [5.987, 11.084, 21.424], [3.09, 6.022, 21.394], [5.993, 4.313, 21.392], [3.063, 9.397, 21.436], [5.976, 7.722, 21.433]]}, "structure_relaxed_in_r2scan": {"lattice_angstrom": [[5.808, 0.0, 0.0], [2.884, 11.902, 0.0], [-3.475, -3.321, 38.044]], "species": ["Hf", "Hf", "Hf", "Hf", "Hf", "Hf", "Hf", "N", "N", "N", "N", "N", "N", "N", "Hf", "Hf", "Hf", "Hf", "Hf", "Hf", "Hf", "O", "O", "O", "O", "N", "O", "Ga", "Ga", "O", "Ga", "O", "Ga", "Ga", "O", "O", "O", "O", "O", "Ga", "Ga", "O", "O", "O", "Ga", "O", "Ga", "Ga", "O", "O", "Ga", "Ga", "Ga", "Ga", "Ga", "O", "O", "O", "O", "O", "O", "Ga", "Ga", "Ga", "Ga", "O", "O", "O", "O", "O", "O", "Ga", "Ga", "Ga", "Ga", "O", "O", "O", "O", "O", "O", "Ga", "Ga", "Ga", "Ga", "O", "O", "O", "O", "O", "O", "Ga", "Ga", "Ga", "Ga", "O", "O", "O", "O", "O", "O", "Ga", "Ga", "Ga", "Ga", "O", "O", "O", "O", "O", "O", "Ga", "Ga", "Ga", "Ga", "O", "O", "O", "O", "O", "O", "Ga", "Ga", "Ga", "Ga", "O", "O", "O", "O", "O", "O", "Ga", "Ga", "Ga", "Ga", "O", "O", "O", "O", "O", "O", "Ga", "O", "O", "O", "Ga", "O", "Ga", "Ga", "O", "O", "Ga", "Ga", "O", "O", "O", "O", "O", "Ga", "Ga", "O", "Ga", "Ga", "O", "Ga", "O", "O", "O", "O", "O", "O", "Hf", "Hf", "Hf", "Hf", "N", "N", "N", "N", "N", "N", "N", "Hf", "Hf", "Hf", "Hf", "Hf", "Hf", "Hf", "N", "N", "N", "N", "N", "N", "N", "Hf", "Hf", "Hf", "Hf", "Hf", "Hf", "Hf", "N", "N", "N", "N", "N", "N", "N", "Hf", "Hf", "Hf", "Hf", "Hf", "Hf", "Hf", "N", "N", "N", "N", "N", "N", "N"], "cartesian_positions_angstrom": [[7.516, 7.706, -15.615], [1.805, 4.298, -15.568], [4.625, 5.93, -15.544], [4.646, 9.389, -15.536], [4.653, 2.593, -15.51], [7.535, 11.082, -15.453], [1.731, 0.787, -15.432], [5.586, 7.642, -14.31], [2.712, 6.032, -14.315], [2.727, 9.381, -14.244], [5.59, 4.31, -14.272], [2.782, 2.551, -14.198], [5.6, 0.822, -14.196], [5.588, 11.033, -14.161], [0.82, 2.673, -13.097], [6.562, 9.316, -13.033], [3.645, 7.632, -12.996], [6.544, 6.019, -13.031], [3.759, 0.902, -13.008], [3.776, 10.992, -12.847], [3.686, 4.219, -12.397], [4.791, 2.467, -12.182], [1.643, 4.394, -12.236], [4.632, 9.22, -12.115], [7.545, 7.624, -12.147], [4.673, 6.08, -12.02], [4.094, 11.662, -10.894], [7.197, 10.758, -10.588], [1.441, 1.74, -10.572], [3.664, 4.046, -10.532], [4.768, 6.182, -10.105], [5.85, 9.98, -9.213], [4.308, 0.999, -9.314], [4.199, 10.831, -9.221], [2.583, 9.986, -9.211], [6.101, 5.182, -9.357], [5.962, 1.866, -9.157], [3.146, 6.011, -9.051], [2.7, 2.03, -9.087], [2.951, 4.096, -8.875], [5.622, 8.094, -9.025], [4.331, 11.802, -7.654], [1.618, 3.826, -7.499], [4.285, 0.085, -7.627], [5.81, 4.764, -7.648], [4.211, 3.876, -7.476], [2.881, 7.1, -7.62], [1.34, 1.825, -7.578], [4.434, 8.093, -7.482], [7.072, 8.07, -7.646], [7.326, 10.093, -7.569], [4.347, 10.82, -6.089], [4.338, 1.079, -6.094], [2.973, 4.06, -6.024], [5.704, 7.826, -6.059], [2.724, 9.963, -6.076], [5.958, 1.933, -6.071], [5.946, 9.861, -6.071], [2.74, 2.019, -6.035], [2.827, 6.026, -6.098], [5.823, 5.882, -6.131], [5.802, 4.873, -4.557], [2.89, 7.029, -4.557], [7.328, 10.013, -4.557], [1.364, 1.888, -4.557], [4.192, 3.996, -4.557], [4.5, 7.906, -4.557], [1.58, 3.888, -4.557], [7.111, 8.013, -4.557], [4.309, 0.045, -4.557], [4.382, 11.857, -4.557], [4.339, 10.824, -3.038], [4.352, 1.078, -3.038], [2.982, 4.062, -3.038], [5.709, 7.839, -3.038], [2.729, 9.947, -3.038], [5.962, 1.955, -3.038], [5.926, 9.839, -3.038], [2.766, 2.062, -3.038], [2.847, 5.996, -3.038], [5.844, 5.906, -3.038], [5.802, 4.873, -1.519], [2.89, 7.029, -1.519], [7.328, 10.013, -1.519], [1.364, 1.888, -1.519], [4.192, 3.996, -1.519], [4.5, 7.906, -1.519], [1.58, 3.888, -1.519], [7.111, 8.013, -1.519], [4.309, 0.045, -1.519], [4.382, 11.857, -1.519], [4.339, 10.824, 0.0], [4.352, 1.078, 0.0], [2.982, 4.062, 0.0], [5.709, 7.839, 0.0], [2.729, 9.947, 0.0], [5.962, 1.955, 0.0], [5.926, 9.839, 0.0], [2.766, 2.062, 0.0], [2.847, 5.996, 0.0], [5.844, 5.906, 0.0], [5.802, 4.873, 1.519], [2.89, 7.029, 1.519], [7.328, 10.013, 1.519], [1.364, 1.888, 1.519], [4.192, 3.996, 1.519], [4.5, 7.906, 1.519], [1.58, 3.888, 1.519], [7.111, 8.013, 1.519], [4.309, 0.045, 1.519], [4.382, 11.857, 1.519], [4.339, 10.824, 3.038], [4.352, 1.078, 3.038], [2.982, 4.062, 3.038], [5.709, 7.839, 3.038], [2.729, 9.947, 3.038], [5.962, 1.955, 3.038], [5.926, 9.839, 3.038], [2.766, 2.062, 3.038], [2.847, 5.996, 3.038], [5.844, 5.906, 3.038], [5.802, 4.873, 4.557], [2.89, 7.029, 4.557], [7.328, 10.013, 4.557], [1.364, 1.888, 4.557], [4.192, 3.996, 4.557], [4.5, 7.906, 4.557], [1.58, 3.888, 4.557], [7.111, 8.013, 4.557], [4.309, 0.045, 4.557], [4.382, 11.857, 4.557], [4.332, 10.847, 6.108], [4.347, 1.014, 6.12], [3.005, 4.065, 6.09], [5.697, 7.859, 6.049], [2.688, 10.024, 6.138], [5.927, 1.927, 6.024], [5.912, 9.842, 6.101], [2.799, 2.047, 6.059], [2.858, 5.983, 6.071], [5.858, 5.946, 6.055], [1.365, 1.978, 7.451], [4.324, 3.994, 7.607], [4.41, 7.868, 7.539], [1.595, 3.875, 7.438], [5.915, 4.916, 7.576], [4.425, 11.945, 7.589], [2.845, 6.911, 7.651], [7.321, 10.031, 7.69], [7.13, 8.01, 7.629], [4.322, 0.086, 7.75], [3.535, 4.114, 9.302], [5.592, 7.859, 8.978], [5.886, 9.807, 9.037], [6.06, 2.051, 9.027], [5.767, 5.919, 9.115], [2.758, 5.79, 9.126], [2.882, 10.076, 9.188], [4.458, 1.207, 9.211], [4.506, 11.028, 9.231], [2.918, 2.27, 9.113], [1.577, 1.441, 10.243], [7.143, 5.752, 10.435], [7.012, 7.721, 10.505], [2.711, 8.934, 10.612], [4.231, 7.859, 10.607], [4.485, 0.977, 11.091], [3.933, 3.868, 11.152], [1.205, 2.648, 11.564], [4.713, 10.218, 11.678], [7.342, 9.806, 11.824], [5.665, 8.455, 11.912], [6.241, 11.422, 12.013], [5.166, 2.622, 12.474], [2.307, 4.203, 12.541], [6.147, 4.17, 13.715], [3.295, 2.699, 13.759], [5.919, 7.76, 13.824], [3.023, 5.846, 13.798], [5.949, 1.064, 13.856], [6.018, 11.246, 13.989], [3.133, 9.41, 14.134], [3.961, 11.174, 14.775], [6.927, 6.014, 14.898], [3.923, 7.585, 14.788], [6.996, 9.418, 14.901], [4.107, 1.011, 15.038], [4.176, 4.337, 15.04], [1.252, 2.599, 15.066], [7.975, 11.178, 16.247], [5.132, 9.503, 16.299], [2.073, 7.69, 16.186], [5.123, 2.644, 16.292], [2.149, 0.9, 16.253], [5.031, 6.086, 16.193], [2.18, 4.327, 16.257], [3.173, 2.679, 17.547], [0.281, 0.953, 17.511], [6.02, 11.162, 17.503], [3.112, 6.047, 17.462], [6.028, 4.332, 17.502], [3.126, 9.427, 17.488], [5.989, 7.708, 17.454], [4.087, 0.92, 18.767], [4.078, 11.12, 18.765], [6.982, 9.433, 18.755], [4.115, 4.384, 18.777], [1.213, 2.632, 18.777], [4.059, 7.774, 18.75], [6.977, 6.079, 18.76], [2.147, 4.341, 19.987], [5.055, 2.625, 20.022], [2.164, 0.943, 20.048], [2.157, 7.746, 20.041], [5.022, 6.084, 20.006], [7.958, 11.156, 20.066], [5.057, 9.449, 20.034], [3.116, 2.649, 21.266], [0.256, 0.948, 21.274], [6.025, 11.129, 21.28], [3.103, 6.074, 21.25], [6.022, 4.355, 21.242], [3.086, 9.435, 21.287], [5.978, 7.753, 21.268]]}}], "notes_on_the_results": {"notes": ["in cells 1, 2 and 3 one or more of the contact's atoms have at least four O neighbours, as in their oxide, which the mixed layer's thickness can miss; the barrier is that of this reacted interface", "at electron barriers under 0.31 eV the Fermi level is inside r²SCAN's own conduction band, whose electrons may hold the barrier up", "in 1 of its 3 cells the two crystals have mixed, so the interface isn't abrupt: the barrier there is that of the mixed layer found, and not of the contact's own crystal and face, and the interface energy includes the heat of that reaction, as far as this thin cell and short search let it go", "the search could add or remove atoms at the chemical potentials given, as if from a reservoir, and the interface energy includes what that gained; had the two crystals been their only source, with pure elements left over, the same cells would give 1.13 J/m², or less if those elements reacted in turn", "the valence edge is the highest level on the k-mesh, without spin–orbit coupling, so the gap and the hole barrier may be a little over this method's converged values"]}, "run_times": ["structure search with the learned potential PET-MAD, 3 runs (220 to 224 atoms): 980 to 1,191 s each on 16 vCPUs (AMD EPYC).", "r²SCAN relaxation, 3 runs (220 to 224 atoms): 377 to 1,483 s each on 16 vCPUs (AMD EPYC, Intel Xeon).", "r²SCAN single point (221 atoms): 1,617 s on 16 vCPUs (AMD EPYC).", "r²SCAN single point, 2 runs (220 to 224 atoms): 314 to 476 s each on 16 vCPUs (AMD EPYC)."]}